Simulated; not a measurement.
{"material": "TaMoN on β-Ga₂O₃(001)", "family": "contacts to zinc oxide and gallium oxide", "design": {"semiconductor": "beta-Ga2O3", "face": "(001)", "contact": "TaMoN"}, "name": "TaMoN on β-Ga₂O₃(001)", "semiconductor": "beta-Ga2O3", "semiconductor_face": "(001)", "contact": "TaMoN", "contact_structure": "relaxed from COD 1525430", "contact_space_group": "P4/nmm", "spin": "none, so any magnetic order is left out", "terminating_element": null, "segregated_element": null, "method": "Periodic cells of alternating semiconductor and contact, each with two interfaces and its own orientation of the contact, which takes the strain. The learned potential PET-MAD chose each cell's endings and arrangement. The DFT code then relaxed all but the semiconductor's middle in r²SCAN (PAW, 480 eV). A barrier joins r²SCAN's Fermi level to the bulk's HSE06 band edges through the electrostatic potential in that middle. It and the interface energy are means of the cell's two interfaces. The interface energy is against the bulk semiconductor and the strained contact, whose strain energy is the learned potential's, at the chemical potentials given, which are in the middle of any range that is left free, and against the pure element for any added atoms. That with no reservoir has each cell at the potentials that favour it least, of those that the two crystals allow. A relaxation has settled once its forces are under 0.12 eV/Å and the next step promises under 0.03 eV, or once they are under 0.35 eV/Å and two steps have gained under 0.03 eV.", "check_against_measurements": {"summary": "This method failed its comparison with measurements on such contacts. Against published electron barriers of 28 contacts on ZnO and β-Ga₂O₃, it was 0.57 eV off (root mean square), and 0.28 eV too low on average. The difference between two contacts was 0.75 eV off, which is worse than the 0.25 eV of predicting none, as it makes barriers vary with the metal far more than measured ones do. Compounds and interface energies are unchecked. That comparison came before the search was made to favour stoichiometric faces, and a rerun of most of its cases was still worse than predicting none. The calculated gaps of ZnO and β-Ga₂O₃ are only 2.50 and 4.19 eV, against a measured 3.35 (as quoted in Allen's thesis, University of Canterbury, 2008) and 4.88 (as quoted by Mock et al., Physical Review B 96, 245205, 2017), so hole barriers are probably too low. So these values are this method's, and aren't known to be a real contact's.", "properties": {}}, "notes": ["every interface is clean and at 0 K; the search lets the outer 3 to 4 Å of each crystal mix, which for a reactive metal can take up most or all of the contact, as that may be only 11 Å thick", "the search is short and can miss the lowest arrangement, and the barriers have no image lowering or band bending", "the k-mesh is shifted to leave out the zone's centre, so states at a band's very edge aren't sampled; a negative barrier means that the Fermi level lies in the band, and its size is rough", "in choosing the cells, any more or less O than a stoichiometric face has was priced at whichever end of the semiconductor's range of chemical potentials favours it least"], "caution": "Some of these results are doubtful; see the notes after them.", "electron_barrier_eV": -0.05, "hole_barrier_eV": 4.24, "hse06_band_gap_eV": 4.19, "interface_energy_J_per_m2": -1.76, "interface_energy_with_no_reservoir_J_per_m2": 1.45, "values_are": "means over the cells", "cells_without_a_result": 0, "barrier_standard_error_eV": 0.27, "barrier_standard_error_is": "from the 0.27 eV by which such a contact's cells usually scatter", "chemical_potentials_against_the_elements_eV": {"Ga": -2.61, "O": -1.74, "Ta": -0.89, "Mo": -0.89, "N": -0.89}, "cells": [{"contact_face": "(001)", "contact_strains_percent": [-0.4, -1.3], "area_angstrom2": 74.5, "formula": "Ga64Mo32N48O104Ta46", "electron_barrier_eV": -0.05, "hole_barrier_eV": 4.24, "interface_energy_J_per_m2": -1.76, "k_mesh": [4, 2, 1], "largest_force_eV_per_angstrom": 0.127, "relaxation_settled": true, "thickest_mixed_layer_angstrom": 0.0, "contact_atoms": 126, "contact_atoms_over_3.6_angstrom_from_the_semiconductors": 96, "structure_from_the_learned_potential": {"lattice_angstrom": [[-6.077, 0.0, 0.0], [0.0, -12.256, 0.0], [-1.736, -5.648, 44.761]], "species": ["Ta", "Ta", "Ta", "Ta", "Ta", "Ta", "Ta", "Ta", "N", "N", "N", "N", "N", "N", "N", "N", "N", "N", "N", "N", "N", "N", "N", "N", "Ta", "Ta", "Ta", "Ta", "Ta", "Ta", "Ta", "O", "O", "O", "O", "O", "O", "O", "O", "Ga", "Ga", "Ga", "Ga", "O", "O", "O", "Ga", "Ga", "O", "Ga", "Ga", "O", "O", "O", "O", "O", "O", "O", "O", "Ga", "Ga", "Ga", "Ga", "O", "O", "O", "O", "Ga", "Ga", "Ga", "Ga", "O", "O", "O", "O", "O", "O", "O", "O", "Ga", "Ga", "Ga", "Ga", "O", "O", "O", "O", "Ga", "Ga", "Ga", "Ga", "O", "O", "O", "O", "O", "O", "O", "O", "Ga", "Ga", "Ga", "Ga", "O", "O", "O", "O", "Ga", "Ga", "Ga", "Ga", "O", "O", "O", "O", "O", "O", "O", "O", "Ga", "Ga", "Ga", "Ga", "O", "O", "O", "O", "Ga", "Ga", "Ga", "Ga", "O", "O", "O", "O", "O", "O", "O", "O", "Ga", "Ga", "Ga", "Ga", "O", "O", "O", "O", "Ga", "Ga", "Ga", "Ga", "O", "O", "O", "O", "O", "O", "O", "O", "Ga", "Ga", "Ga", "Ga", "O", "O", "O", "O", "Ga", "Ga", "Ga", "Ga", "O", "O", "O", "O", "O", "O", "O", "O", "Ga", "Ga", "O", "Ga", "Ga", "O", "O", "O", "Ga", "Ga", "Ga", "Ga", "O", "O", "O", "O", "O", "O", "O", "O", "Ta", "Ta", "Ta", "Ta", "Ta", "Ta", "Ta", "N", "N", "N", "N", "N", "N", "N", "N", "N", "N", "N", "N", "N", "N", "N", "N", "Ta", "Ta", "Ta", "Ta", "Ta", "Ta", "Ta", "Ta", "Mo", "Mo", "Mo", "Mo", "Mo", "Mo", "Mo", "Mo", "Mo", "Mo", "Mo", "Mo", "Mo", "Mo", "Mo", "Mo", "Ta", "Ta", "Ta", "Ta", "Ta", "Ta", "Ta", "Ta", "N", "N", "N", "N", "N", "N", "N", "N", "N", "N", "N", "N", "N", "N", "N", "N", "Ta", "Ta", "Ta", "Ta", "Ta", "Ta", "Ta", "Ta", "Mo", "Mo", "Mo", "Mo", "Mo", "Mo", "Mo", "Mo", "Mo", "Mo", "Mo", "Mo", "Mo", "Mo", "Mo", "Mo"], "cartesian_positions_angstrom": [[-5.204, -6.946, -15.834], [-2.155, -6.948, -15.82], [-2.187, -10.082, -15.806], [-5.198, -10.091, -15.786], [-2.184, -3.927, -15.742], [-5.168, -0.851, -15.737], [-5.173, -3.928, -15.731], [-2.224, -0.845, -15.715], [-0.646, -8.505, -15.577], [-3.692, -11.575, -15.578], [-3.688, -8.509, -15.554], [-0.642, -5.451, -15.538], [-3.684, -2.399, -15.524], [-0.655, -11.581, -15.509], [-0.649, -2.402, -15.484], [-3.678, -5.455, -15.501], [-5.147, -6.95, -13.568], [-2.175, -6.943, -13.558], [-5.347, -0.804, -13.542], [-2.134, -9.988, -13.553], [-2.075, -0.762, -13.529], [-5.264, -10.021, -13.534], [-5.243, -4.043, -13.452], [-2.062, -4.06, -13.437], [-3.716, -8.617, -13.365], [-0.63, -8.407, -13.35], [-0.632, -2.625, -13.319], [-0.726, -11.408, -13.159], [-3.622, -5.428, -13.09], [-0.584, -5.59, -12.946], [-3.748, -0.728, -12.501], [-3.602, -2.353, -11.711], [-0.59, -2.166, -11.539], [-3.731, -8.379, -11.557], [-0.676, -8.383, -11.522], [-0.871, -11.666, -11.302], [-3.516, -5.645, -11.206], [-0.37, -5.726, -11.031], [-4.158, -12.039, -10.823], [-3.236, -2.861, -10.019], [-4.335, -8.983, -9.998], [-1.284, -9.029, -9.973], [-0.208, -2.857, -9.947], [-1.739, -3.842, -9.78], [-2.801, -9.991, -9.759], [-4.77, -3.813, -9.737], [-5.884, -11.855, -9.707], [-4.678, -5.694, -9.66], [-5.805, -9.977, -9.649], [-1.572, -5.685, -9.491], [-2.999, -11.785, -9.299], [-4.614, -7.497, -8.932], [-1.577, -7.535, -8.902], [-6.022, -1.36, -8.897], [-2.967, -1.429, -8.869], [-3.09, -5.525, -8.22], [-0.047, -5.522, -8.194], [-1.452, -11.655, -8.165], [-4.508, -11.666, -8.096], [-3.069, -7.365, -7.409], [-0.028, -7.366, -7.395], [-1.478, -1.26, -7.389], [-4.534, -1.268, -7.356], [-3.084, -9.295, -7.181], [-1.468, -3.189, -7.186], [-4.521, -3.184, -7.16], [-0.047, -9.276, -7.134], [-2.999, -4.187, -6.828], [-6.036, -4.19, -6.806], [-1.556, -10.295, -6.807], [-4.607, -10.276, -6.789], [-4.58, -7.026, -6.29], [-3.002, -0.921, -6.279], [-1.549, -7.017, -6.287], [0.022, -0.915, -6.274], [-4.566, -10.778, -5.057], [-3.03, -4.647, -5.076], [-1.529, -10.778, -5.066], [0.007, -4.66, -5.063], [-4.557, -7.505, -4.484], [-3.038, -1.377, -4.484], [-1.519, -7.505, -4.484], [0.0, -1.377, -4.484], [-4.557, -2.371, -4.196], [-3.038, -8.498, -4.196], [-1.519, -2.371, -4.196], [0.0, -8.498, -4.196], [-4.557, -4.28, -3.866], [-3.038, -10.408, -3.866], [-1.519, -4.28, -3.866], [0.0, -10.408, -3.866], [-4.557, -6.171, -3.178], [-3.038, -0.043, -3.178], [-1.519, -6.171, -3.178], [0.0, -0.043, -3.178], [-4.557, -10.242, -2.462], [-3.038, -4.115, -2.462], [-1.519, -10.242, -2.462], [0.0, -4.115, -2.462], [-4.557, -12.133, -1.775], [-3.038, -6.005, -1.775], [-1.519, -12.133, -1.775], [0.0, -6.005, -1.775], [-4.557, -1.787, -1.445], [-3.038, -7.915, -1.445], [-1.519, -1.787, -1.445], [0.0, -7.915, -1.445], [-4.557, -8.908, -1.156], [-3.038, -2.78, -1.156], [-1.519, -8.908, -1.156], [0.0, -2.78, -1.156], [-4.557, -5.652, -0.616], [-3.038, -11.78, -0.616], [-1.519, -5.652, -0.616], [0.0, -11.78, -0.616], [-4.557, -9.376, 0.616], [-3.038, -3.248, 0.616], [-1.519, -9.376, 0.616], [0.0, -3.248, 0.616], [-4.557, -6.119, 1.156], [-3.038, -12.247, 1.156], [-1.519, -6.119, 1.156], [0.0, -12.247, 1.156], [-4.557, -0.985, 1.445], [-3.038, -7.113, 1.445], [-1.519, -0.985, 1.445], [0.0, -7.113, 1.445], [-4.557, -2.894, 1.775], [-3.038, -9.022, 1.775], [-1.519, -2.894, 1.775], [0.0, -9.022, 1.775], [-4.557, -4.785, 2.462], [-3.038, -10.913, 2.462], [-1.519, -4.785, 2.462], [0.0, -10.913, 2.462], [-4.557, -8.857, 3.178], [-3.038, -2.729, 3.178], [-1.519, -8.857, 3.178], [0.0, -2.729, 3.178], [-4.557, -10.747, 3.866], [-3.038, -4.619, 3.866], [-1.519, -10.747, 3.866], [0.0, -4.619, 3.866], [-4.557, -0.401, 4.196], [-3.038, -6.529, 4.196], [-1.519, -0.401, 4.196], [0.0, -6.529, 4.196], [-4.557, -7.522, 4.484], [-3.038, -1.394, 4.484], [-1.519, -7.522, 4.484], [0.0, -1.394, 4.484], [-4.565, -4.239, 5.063], [-3.029, -10.377, 5.068], [-1.527, -4.251, 5.076], [0.008, -10.377, 5.058], [-4.579, -7.985, 6.274], [-3.01, -1.881, 6.288], [-1.556, -7.979, 6.28], [0.021, -1.872, 6.29], [-6.026, -10.877, 6.79], [-3.0, -10.859, 6.808], [-4.596, -4.709, 6.806], [-1.556, -4.712, 6.827], [-4.509, -11.877, 7.135], [-0.034, -5.716, 7.157], [-3.087, -5.709, 7.184], [-1.472, -11.858, 7.182], [-0.024, -7.631, 7.357], [-3.079, -7.637, 7.389], [-4.532, -1.532, 7.394], [-1.49, -1.532, 7.408], [-0.048, -9.49, 8.097], [-3.103, -9.498, 8.166], [-4.506, -3.374, 8.19], [-1.466, -3.373, 8.217], [-1.587, -7.469, 8.87], [-4.607, -7.536, 8.895], [-2.974, -1.363, 8.9], [-6.012, -1.4, 8.93], [-1.558, -9.369, 9.303], [-2.982, -3.214, 9.488], [-4.82, -11.179, 9.648], [-5.953, -3.204, 9.658], [-4.744, -9.3, 9.701], [-5.864, -5.086, 9.735], [-1.751, -11.164, 9.758], [-2.816, -5.058, 9.777], [-4.349, -6.042, 9.951], [-3.267, -12.128, 9.975], [-0.216, -12.172, 9.997], [-1.32, -6.038, 10.021], [-0.39, -9.119, 10.821], [-4.188, -3.171, 11.022], [-1.041, -3.249, 11.199], [-3.673, -9.481, 11.293], [-3.87, -0.521, 11.523], [-0.816, -0.522, 11.556], [-3.96, -6.727, 11.542], [-0.943, -6.556, 11.708], [-0.796, -8.178, 12.503], [-3.962, -3.304, 12.937], [-0.927, -3.465, 13.087], [-3.823, -9.745, 13.15], [-3.919, -6.265, 13.323], [-3.92, -0.491, 13.353], [-0.834, -0.283, 13.364], [-2.487, -4.834, 13.437], [-5.379, -4.849, 13.45], [-5.361, -11.129, 13.529], [-2.468, -8.141, 13.53], [-2.413, -11.163, 13.549], [-5.271, -8.091, 13.542], [-2.372, -1.951, 13.563], [-5.476, -1.947, 13.571], [-0.868, -3.443, 15.507], [-3.898, -6.494, 15.488], [-3.892, -9.574, 15.514], [-0.862, -6.499, 15.53], [-3.906, -3.446, 15.548], [-0.858, -0.389, 15.557], [-0.854, -9.577, 15.582], [-3.9, -0.392, 15.582], [-2.325, -8.053, 15.713], [-5.452, -4.969, 15.733], [-5.456, -8.046, 15.736], [-2.368, -4.969, 15.743], [-5.429, -11.063, 15.785], [-2.357, -11.072, 15.804], [-2.391, -1.95, 15.82], [-5.42, -1.951, 15.834], [-0.867, -6.513, 17.706], [-0.87, -3.462, 17.696], [-0.866, -0.376, 17.702], [-0.863, -9.559, 17.738], [-3.904, -6.509, 17.653], [-3.907, -3.46, 17.71], [-3.905, -0.38, 17.707], [-3.9, -9.561, 17.689], [-2.388, -4.987, 19.213], [-2.385, -1.917, 19.221], [-2.387, -11.101, 19.225], [-2.39, -8.034, 19.216], [-5.422, -4.987, 19.213], [-5.426, -1.917, 19.221], [-5.42, -11.101, 19.226], [-5.417, -8.034, 19.216], [-0.861, -6.507, 21.067], [-0.862, -3.443, 21.062], [-0.861, -0.379, 21.069], [-0.861, -9.57, 21.07], [-3.9, -6.509, 21.068], [-3.9, -3.444, 21.063], [-3.899, -0.377, 21.07], [-3.9, -9.569, 21.07], [-2.38, -4.976, 21.406], [-2.382, -1.912, 21.41], [-2.38, -11.101, 21.416], [-2.379, -8.039, 21.41], [-5.419, -4.976, 21.406], [-5.418, -1.911, 21.411], [-5.419, -11.101, 21.416], [-5.42, -8.039, 21.411], [-0.861, -6.505, 23.355], [-0.862, -3.443, 23.35], [-0.864, -0.377, 23.354], [-0.863, -9.568, 23.36], [-3.903, -6.506, 23.356], [-3.902, -3.443, 23.35], [-3.9, -0.377, 23.355], [-3.901, -9.568, 23.36], [-2.383, -4.975, 23.69], [-2.383, -1.911, 23.691], [-2.382, -11.1, 23.699], [-2.382, -8.036, 23.693], [-5.421, -4.974, 23.692], [-5.421, -1.909, 23.692], [-5.421, -11.101, 23.698], [-5.421, -8.037, 23.694], [-0.874, -6.514, 25.552], [-0.872, -3.447, 25.542], [-0.866, -0.375, 25.548], [-0.869, -9.561, 25.555], [-3.901, -6.514, 25.552], [-3.904, -3.447, 25.542], [-3.907, -0.375, 25.547], [-3.903, -9.562, 25.555], [-2.39, -4.986, 27.076], [-2.387, -1.912, 27.057], [-2.385, -11.089, 27.058], [-2.388, -8.038, 27.11], [-5.427, -4.988, 27.027], [-5.426, -1.914, 27.062], [-5.423, -11.088, 27.071], [-5.424, -8.035, 27.059]]}, "structure_relaxed_in_r2scan": {"lattice_angstrom": [[-6.077, 0.0, 0.0], [0.0, -12.256, 0.0], [-1.899, -5.569, 44.514]], "species": ["Ta", "Ta", "Ta", "Ta", "Ta", "Ta", "Ta", "Ta", "N", "N", "N", "N", "N", "N", "N", "N", "N", "N", "N", "N", "N", "N", "N", "N", "Ta", "Ta", "Ta", "Ta", "Ta", "Ta", "Ta", "O", "O", "O", "O", "O", "O", "O", "O", "Ga", "Ga", "Ga", "Ga", "O", "O", "O", "Ga", "Ga", "O", "Ga", "Ga", "O", "O", "O", "O", "O", "O", "O", "O", "Ga", "Ga", "Ga", "Ga", "O", "O", "O", "O", "Ga", "Ga", "Ga", "Ga", "O", "O", "O", "O", "O", "O", "O", "O", "Ga", "Ga", "Ga", "Ga", "O", "O", "O", "O", "Ga", "Ga", "Ga", "Ga", "O", "O", "O", "O", "O", "O", "O", "O", "Ga", "Ga", "Ga", "Ga", "O", "O", "O", "O", "Ga", "Ga", "Ga", "Ga", "O", "O", "O", "O", "O", "O", "O", "O", "Ga", "Ga", "Ga", "Ga", "O", "O", "O", "O", "Ga", "Ga", "Ga", "Ga", "O", "O", "O", "O", "O", "O", "O", "O", "Ga", "Ga", "Ga", "Ga", "O", "O", "O", "O", "Ga", "Ga", "Ga", "Ga", "O", "O", "O", "O", "O", "O", "O", "O", "Ga", "Ga", "Ga", "Ga", "O", "O", "O", "O", "Ga", "Ga", "Ga", "Ga", "O", "O", "O", "O", "O", "O", "O", "O", "Ga", "Ga", "O", "Ga", "Ga", "O", "O", "O", "Ga", "Ga", "Ga", "Ga", "O", "O", "O", "O", "O", "O", "O", "O", "Ta", "Ta", "Ta", "Ta", "Ta", "Ta", "Ta", "N", "N", "N", "N", "N", "N", "N", "N", "N", "N", "N", "N", "N", "N", "N", "N", "Ta", "Ta", "Ta", "Ta", "Ta", "Ta", "Ta", "Ta", "Mo", "Mo", "Mo", "Mo", "Mo", "Mo", "Mo", "Mo", "Mo", "Mo", "Mo", "Mo", "Mo", "Mo", "Mo", "Mo", "Ta", "Ta", "Ta", "Ta", "Ta", "Ta", "Ta", "Ta", "N", "N", "N", "N", "N", "N", "N", "N", "N", "N", "N", "N", "N", "N", "N", "N", "Ta", "Ta", "Ta", "Ta", "Ta", "Ta", "Ta", "Ta", "Mo", "Mo", "Mo", "Mo", "Mo", "Mo", "Mo", "Mo", "Mo", "Mo", "Mo", "Mo", "Mo", "Mo", "Mo", "Mo"], "cartesian_positions_angstrom": [[-5.112, -6.96, -15.69], [-2.052, -6.964, -15.691], [-2.101, -10.158, -15.678], [-5.089, -10.168, -15.663], [-2.083, -3.984, -15.648], [-5.06, -0.881, -15.656], [-5.072, -3.987, -15.632], [-2.127, -0.881, -15.644], [-0.547, -8.566, -15.457], [-3.593, -11.631, -15.458], [-3.592, -8.557, -15.449], [-0.545, -5.486, -15.375], [-3.587, -2.442, -15.45], [-0.556, -11.628, -15.38], [-0.548, -2.448, -15.415], [-3.576, -5.494, -15.342], [-5.078, -6.973, -13.458], [-2.059, -6.973, -13.464], [-5.248, -0.872, -13.477], [-2.081, -10.062, -13.446], [-1.973, -0.847, -13.482], [-5.132, -10.098, -13.402], [-5.146, -4.1, -13.368], [-1.975, -4.096, -13.354], [-3.621, -8.67, -13.328], [-0.54, -8.529, -13.32], [-0.549, -2.616, -13.284], [-0.636, -11.469, -13.135], [-3.485, -5.463, -13.082], [-0.482, -5.559, -12.894], [-3.65, -0.689, -12.472], [-3.535, -2.305, -11.655], [-0.532, -2.185, -11.473], [-3.589, -8.375, -11.484], [-0.537, -8.356, -11.446], [-0.912, -11.714, -11.238], [-3.319, -5.674, -11.006], [-0.272, -5.691, -10.945], [-4.143, -12.031, -10.763], [-3.193, -2.854, -9.986], [-4.426, -8.974, -10.037], [-1.356, -9.024, -10.012], [-0.172, -2.875, -9.894], [-1.712, -3.826, -9.656], [-2.861, -9.953, -9.638], [-4.721, -3.797, -9.667], [-5.863, -11.861, -9.736], [-4.765, -5.689, -9.664], [-5.867, -9.986, -9.58], [-1.791, -5.716, -9.695], [-2.994, -11.758, -9.264], [-4.639, -7.504, -8.902], [-1.603, -7.511, -8.904], [-6.022, -1.35, -8.837], [-2.976, -1.422, -8.803], [-3.099, -5.513, -8.152], [-0.05, -5.509, -8.147], [-1.487, -11.645, -8.082], [-4.501, -11.651, -8.045], [-3.076, -7.334, -7.425], [-0.041, -7.322, -7.432], [-1.479, -1.239, -7.376], [-4.535, -1.251, -7.357], [-3.085, -9.252, -7.072], [-1.465, -3.156, -7.073], [-4.524, -3.157, -7.063], [-0.052, -9.24, -7.06], [-2.993, -4.178, -6.833], [-6.034, -4.202, -6.817], [-1.56, -10.262, -6.802], [-4.612, -10.249, -6.796], [-4.589, -7.02, -6.262], [-3.008, -0.901, -6.241], [-1.552, -7.009, -6.261], [0.024, -0.887, -6.24], [-4.567, -10.752, -5.032], [-3.03, -4.625, -5.043], [-1.526, -10.756, -5.034], [0.008, -4.639, -5.031], [-4.557, -7.505, -4.484], [-3.038, -1.377, -4.484], [-1.519, -7.505, -4.484], [0.0, -1.377, -4.484], [-4.557, -2.371, -4.196], [-3.038, -8.498, -4.196], [-1.519, -2.371, -4.196], [0.0, -8.498, -4.196], [-4.557, -4.28, -3.866], [-3.038, -10.408, -3.866], [-1.519, -4.28, -3.866], [0.0, -10.408, -3.866], [-4.557, -6.171, -3.178], [-3.038, -0.043, -3.178], [-1.519, -6.171, -3.178], [0.0, -0.043, -3.178], [-4.557, -10.242, -2.462], [-3.038, -4.115, -2.462], [-1.519, -10.242, -2.462], [0.0, -4.115, -2.462], [-4.557, -12.133, -1.775], [-3.038, -6.005, -1.775], [-1.519, -12.133, -1.775], [0.0, -6.005, -1.775], [-4.557, -1.787, -1.445], [-3.038, -7.915, -1.445], [-1.519, -1.787, -1.445], [0.0, -7.915, -1.445], [-4.557, -8.908, -1.156], [-3.038, -2.78, -1.156], [-1.519, -8.908, -1.156], [0.0, -2.78, -1.156], [-4.557, -5.652, -0.616], [-3.038, -11.78, -0.616], [-1.519, -5.652, -0.616], [0.0, -11.78, -0.616], [-4.557, -9.376, 0.616], [-3.038, -3.248, 0.616], [-1.519, -9.376, 0.616], [0.0, -3.248, 0.616], [-4.557, -6.119, 1.156], [-3.038, -12.247, 1.156], [-1.519, -6.119, 1.156], [0.0, -12.247, 1.156], [-4.557, -0.985, 1.445], [-3.038, -7.113, 1.445], [-1.519, -0.985, 1.445], [0.0, -7.113, 1.445], [-4.557, -2.894, 1.775], [-3.038, -9.022, 1.775], [-1.519, -2.894, 1.775], [0.0, -9.022, 1.775], [-4.557, -4.785, 2.462], [-3.038, -10.913, 2.462], [-1.519, -4.785, 2.462], [0.0, -10.913, 2.462], [-4.557, -8.857, 3.178], [-3.038, -2.729, 3.178], [-1.519, -8.857, 3.178], [0.0, -2.729, 3.178], [-4.557, -10.747, 3.866], [-3.038, -4.619, 3.866], [-1.519, -10.747, 3.866], [0.0, -4.619, 3.866], [-4.557, -0.401, 4.196], [-3.038, -6.529, 4.196], [-1.519, -0.401, 4.196], [0.0, -6.529, 4.196], [-4.557, -7.522, 4.484], [-3.038, -1.394, 4.484], [-1.519, -7.522, 4.484], [0.0, -1.394, 4.484], [-4.564, -4.264, 5.034], [-3.03, -10.401, 5.035], [-1.527, -4.277, 5.045], [0.01, -10.404, 5.033], [-4.578, -8.016, 6.24], [-3.003, -1.892, 6.259], [-1.547, -8.001, 6.242], [0.035, -1.881, 6.262], [-6.018, -10.907, 6.798], [-2.993, -10.895, 6.804], [-4.596, -4.701, 6.822], [-1.561, -4.724, 6.837], [-4.502, -11.916, 7.067], [-0.031, -5.744, 7.071], [-3.089, -5.748, 7.08], [-1.468, -11.902, 7.08], [-0.018, -7.652, 7.359], [-3.075, -7.666, 7.38], [-4.512, -1.581, 7.432], [-1.479, -1.568, 7.422], [-0.05, -9.508, 8.05], [-3.063, -9.516, 8.088], [-4.5, -3.394, 8.152], [-1.448, -3.386, 8.151], [-1.571, -7.48, 8.808], [-4.603, -7.553, 8.841], [-2.942, -1.391, 8.905], [-5.987, -1.401, 8.9], [-1.555, -9.397, 9.272], [-2.745, -3.186, 9.698], [-4.76, -11.172, 9.584], [-5.85, -3.214, 9.674], [-4.756, -9.295, 9.743], [-5.893, -5.108, 9.663], [-1.69, -11.204, 9.644], [-2.828, -5.077, 9.657], [-4.367, -6.029, 9.9], [-3.197, -12.134, 10.007], [-0.128, -12.183, 10.027], [-1.346, -6.048, 9.991], [-0.397, -9.127, 10.768], [-4.26, -3.21, 10.949], [-1.222, -3.225, 11.01], [-3.623, -9.445, 11.242], [-3.977, -0.552, 11.458], [-0.922, -0.528, 11.495], [-3.992, -6.718, 11.478], [-0.987, -6.594, 11.658], [-0.873, -8.208, 12.479], [-4.042, -3.344, 12.898], [-1.043, -3.438, 13.087], [-3.884, -9.691, 13.141], [-3.976, -6.285, 13.29], [-3.985, -0.375, 13.328], [-0.894, -0.234, 13.336], [-2.549, -4.806, 13.36], [-5.454, -4.802, 13.377], [-5.464, -11.059, 13.41], [-2.549, -8.056, 13.486], [-2.441, -11.1, 13.453], [-5.351, -8.031, 13.484], [-2.464, -1.93, 13.474], [-5.522, -1.931, 13.466], [-0.945, -3.409, 15.351], [-3.973, -6.455, 15.421], [-3.964, -9.53, 15.386], [-0.934, -6.462, 15.456], [-3.976, -3.418, 15.385], [-0.928, -0.346, 15.457], [-0.928, -9.529, 15.466], [-3.974, -0.337, 15.465], [-2.393, -8.022, 15.651], [-5.525, -4.915, 15.64], [-5.537, -8.023, 15.663], [-2.438, -4.92, 15.656], [-5.507, -10.991, 15.672], [-2.419, -11.002, 15.684], [-2.469, -1.939, 15.698], [-5.485, -1.944, 15.699], [-0.932, -6.464, 17.607], [-0.938, -3.41, 17.561], [-0.93, -0.349, 17.574], [-0.929, -9.532, 17.632], [-3.971, -6.47, 17.552], [-3.974, -3.418, 17.577], [-3.97, -0.339, 17.573], [-3.967, -9.528, 17.566], [-2.452, -4.936, 19.089], [-2.45, -1.878, 19.094], [-2.451, -11.068, 19.098], [-2.454, -8.0, 19.097], [-5.488, -4.936, 19.089], [-5.49, -1.878, 19.094], [-5.484, -11.067, 19.098], [-5.483, -8.0, 19.096], [-0.929, -6.472, 20.953], [-0.929, -3.406, 20.952], [-0.929, -0.344, 20.956], [-0.929, -9.534, 20.958], [-3.968, -6.472, 20.953], [-3.968, -3.407, 20.952], [-3.968, -0.343, 20.957], [-3.967, -9.534, 20.958], [-2.448, -4.938, 21.286], [-2.448, -1.876, 21.289], [-2.448, -11.066, 21.293], [-2.448, -8.003, 21.293], [-5.487, -4.938, 21.284], [-5.486, -1.876, 21.289], [-5.486, -11.066, 21.293], [-5.487, -8.003, 21.291], [-0.928, -6.47, 23.229], [-0.928, -3.407, 23.228], [-0.929, -0.342, 23.232], [-0.928, -9.536, 23.237], [-3.967, -6.471, 23.227], [-3.967, -3.408, 23.228], [-3.967, -0.342, 23.232], [-3.967, -9.536, 23.235], [-2.448, -4.94, 23.562], [-2.448, -1.875, 23.564], [-2.448, -11.067, 23.568], [-2.447, -8.002, 23.568], [-5.486, -4.94, 23.563], [-5.486, -1.874, 23.564], [-5.486, -11.068, 23.569], [-5.486, -8.002, 23.567], [-0.933, -6.474, 25.425], [-0.932, -3.406, 25.423], [-0.926, -0.34, 25.428], [-0.928, -9.538, 25.432], [-3.962, -6.473, 25.424], [-3.965, -3.406, 25.422], [-3.966, -0.34, 25.428], [-3.964, -9.537, 25.432], [-2.45, -4.945, 26.955], [-2.447, -1.878, 26.948], [-2.443, -11.056, 26.946], [-2.446, -8.004, 26.969], [-5.488, -4.941, 26.889], [-5.487, -1.868, 26.947], [-5.48, -11.064, 26.961], [-5.485, -8.009, 26.913]]}}], "notes_on_the_results": {"notes": ["in cell 1 the two interfaces together hold much more O than the semiconductor's formula gives, as the search could add and remove atoms; a real contact with less O to draw on could have another barrier", "at electron barriers under 0.31 eV the Fermi level is inside r²SCAN's own conduction band, whose electrons may hold the barrier up", "a negative interface energy may mean that the two crystals gain by reacting, or may come from where a free chemical potential was put in its range. The barrier is that of the arrangements found, and another search could give a different one", "the search could add or remove atoms at the chemical potentials given, as if from a reservoir, and the interface energy includes what that gained; had the two crystals been their only source, with pure elements left over, the same cells would give 1.45 J/m², or less if those elements reacted in turn", "the valence edge is the highest level on the k-mesh, without spin–orbit coupling, so the gap and the hole barrier may be a little over this method's converged values"]}, "run_times": ["structure search with the learned potential PET-MAD, 3 runs (222 to 295 atoms): 918 to 2,263 s each on 16 vCPUs (AMD EPYC).", "r²SCAN relaxation (294 atoms): 2,699 s on 16 vCPUs (Intel Xeon).", "r²SCAN single point (294 atoms): 800 s on 60 vCPUs (Intel Xeon)."]}